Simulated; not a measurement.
{"title": "Further dissociation, on bare Co(0001): first SiMe₃(NMe₂) dissociates at its bond to NMe₂; and in this step the fragment gives Me to the face", "sort": "further dissociation", "process": "Steps of this sort occur in an inhibitor's adsorption for area-selective deposition. These molecules and this surface are one of many combinations that were calculated for comparison, and need not be a working process.", "equation": "SiMe₃* → SiMe₂* + Me*", "notation": "A star marks what is bound to the surface. Me is methyl and NMe₂ is dimethylamido.", "surface": "bare Co(0001), carrying the product of SiMe₃(NMe₂) → SiMe₃* + NMe₂*. Its Si atom is bonded to three Co of the face's own", "molecules": ["SiMe₃(NMe₂), (dimethylamino)trimethylsilane (DMATMS)"], "series": [{"series": "on several surfaces: first SiMe₃(NMe₂) dissociates at its bond to NMe₂; and in this step the fragment gives Me to the face", "what_changes": "the surface", "here": "bare Co(0001)"}], "method": {"slab": "The slab was cut from the bulk crystal, with 4 atomic layers. The lowest 2 are held at the bulk's places. The cell has r²SCAN+rVV10's own lattice constants. For this record DFT relaxed all but the 32 held atoms of the slab's 86 (Co₆₄SiC₅H₁₅N), in a periodic cell of 9.85 by 9.85 Å at 120° (0.84 nm²) that is 22.5 Å high.", "dft": "Plane-wave PAW DFT in our DFT code, with a cutoff of 510 eV (around which the plane waves fade out), a 3×3 mesh of k-points shifted from Γ by 0.5 and 0.5 of a step, Gaussian smearing of 0.2 eV and a dipole correction. Structures were converged on r²SCAN+rVV10's own forces, to 0.03 eV/Å unless a doubt says otherwise, by our optimiser, in which a learned potential only chooses the next point. Each energy is then a single point with a search for lower electronic states, magnetic ones included. That search keeps the metal's magnetic order.", "search": "Paths were searched with the potential PET-OMat (PET-OMat-S 1.0, learned from PBE with spin), with D3(BJ) added. From 9 choices of reacting atoms it relaxed 224 poses with the bonds half made, tried to climb from 32 of them to saddles, and drove the bonds from 20 other starts, and found 30 paths, repeats included. The choices were of these sorts: towards a Co atom bonded to nine Co and one Si; towards a Co atom bonded to nine Co; towards a Co atom bonded to nine Co and one N. A second learned potential made 150 further searches for saddles. The path that is given began as the second potential's proposal. 9 of the lowest paths were then tried in DFT. The record gives one that runs downhill from the gas if there is one, and otherwise the lowest, preferring those without side reactions. Each saddle has a negative curvature in DFT, and was followed down on both sides. A lower path, or another reaction altogether, may exist.", "zero_point_terms": "They are harmonic, from the vibrations of 16 atoms at and around the reacting bonds, with all the others held. Each is for r²SCAN+rVV10's own states, and needn't suit a method whose value is between others.", "warnings": "The optimiser's points go through the program's interface for dynamics, which can warn of a trajectory's energy whenever the search jumps to an unrelated structure. A real change of electronic state at a given structure shows against its single point, and is then listed as a doubt."}, "known_errors": ["This sort of step hasn't been checked against measurements. Where 17 of our saddles' energies from the gas were set against experiments, mostly for small molecules on silicon and metals, r²SCAN+rVV10 was off by 0.38 eV on average (70% of their mean size), and too low in 16. On the same structures the error was 0.30 eV (55%) in rev-vdW-DF2, 0.28 eV (51%) in RPBE.", "In 97 random steps of this kind, searched with one potential, a second search with twice the tries found a path more than 0.1 eV lower, or one with no barrier, in 16, where barriers averaged 0.9 eV. Three slower ones hadn't ended, and neither search can find a mechanism that wasn't among its routes.", "On our structures, mostly of non-metals, VASP's single points repeated 133 of r²SCAN+rVV10's barriers to 0.008 eV on average (1% of their mean size), and 159 reaction energies to 0.012 eV (1%). A finer k-mesh moved such values by under 0.01 eV on average (under 1%), and by 0.17 eV at most.", "Energies are electronic ones, extrapolated to no smearing, with no zero-point, thermal or entropy terms and no spin–orbit coupling. They hold for this slab and coverage, and the slab's size wasn't varied for this case."], "reacting_bonds": {"site_and_mechanism": "towards a Co atom bonded to nine Co and one Si", "bonds_to_break": ["Si65–C70"], "pairs_that_the_search_drew_together": ["C70–Co60"]}, "outcome": "One saddle was found on the path.", "values": [{"quantity": "barrier", "definition": "The energy of the saddle less that of the surface before the step.", "eV": {"r²SCAN+rVV10": 0.45, "rev-vdW-DF2": 0.42, "RPBE": 0.56}, "agreement": "The slab's 2 methods with dispersion span 0.03 eV, or 7% of r²SCAN+rVV10's value.", "zero_point_term_to_add_eV": {"r²SCAN+rVV10": -0.04}}, {"quantity": "reverse barrier", "definition": "The energy of the saddle less that of the path's end.", "eV": {"r²SCAN+rVV10": 0.19, "rev-vdW-DF2": 0.25, "RPBE": 0.22}, "agreement": "The slab's 2 methods with dispersion span 0.06 eV, or 32% of r²SCAN+rVV10's value.", "zero_point_term_to_add_eV": {"r²SCAN+rVV10": 0.04}}, {"quantity": "reaction energy", "definition": "The energy of the path's end less that of the surface before the step. It's negative where the step releases energy. The product is the minimum in which this path ends, and may not be the lowest.", "eV": {"r²SCAN+rVV10": 0.26, "rev-vdW-DF2": 0.17, "RPBE": 0.33}, "zero_point_term_to_add_eV": {"r²SCAN+rVV10": -0.08}}, {"quantity": "reaction energy to the lowest product found", "definition": "The same equation's energy, to the lowest product of a separate search over sites and conformers, which a learned potential proposed and DFT relaxed. No path to that product was calculated. This case's series take this value. Its route or site, before it relaxed: towards a Co atom bonded to nine Co. In it Si65 is bonded to C70, C74, Co60, Co57 and Co56; C66 is bonded to H68, H69, H67, Co55, Co50 and Co54.", "eV": {"r²SCAN+rVV10": -0.1, "rev-vdW-DF2": -0.09, "RPBE": 0.02}}], "rate_constants": {"about": "log₁₀ of rates in s⁻¹ over one saddle at one site, by harmonic transition-state theory. Each takes its method's energies, and r²SCAN+rVV10's quantum vibrations of the atoms that the zero-point terms cover, with those under 50 cm⁻¹ raised to that. The spread is that of the methods with dispersion. It isn't the whole error, since tunnelling, other paths, anharmonic motion and the other atoms' entropy are left out. None is given where a barrier is too low for the theory, or from a molecule that the method binds by under 3kT. They haven't been checked against measurements, and aren't rates of growth or etching.", "tables": [{"of": "From the surface before the step over the saddle.", "rates": [{"celsius": 100, "log10_per_second": {"r²SCAN+rVV10": 6.6, "rev-vdW-DF2": 7.0, "RPBE": 5.2}, "spread_in_decades": 0.4}, {"celsius": 200, "log10_per_second": {"r²SCAN+rVV10": 7.8, "rev-vdW-DF2": 8.1, "RPBE": 6.7}, "spread_in_decades": 0.3}, {"celsius": 300, "log10_per_second": {"r²SCAN+rVV10": 8.6, "rev-vdW-DF2": 8.8, "RPBE": 7.6}, "spread_in_decades": 0.2}, {"celsius": 400, "log10_per_second": {"r²SCAN+rVV10": 9.1, "rev-vdW-DF2": 9.3, "RPBE": 8.3}, "spread_in_decades": 0.2}]}, {"of": "Backwards from the path's end over the saddle.", "rates": [{"celsius": 100, "log10_per_second": {"r²SCAN+rVV10": 9.3, "rev-vdW-DF2": 8.4, "RPBE": 8.8}, "spread_in_decades": 0.9}, {"celsius": 200, "log10_per_second": {"r²SCAN+rVV10": 9.9, "rev-vdW-DF2": 9.2, "RPBE": 9.5}, "spread_in_decades": 0.7}, {"celsius": 300, "log10_per_second": {"r²SCAN+rVV10": 10.3, "rev-vdW-DF2": 9.7, "RPBE": 10.0}, "spread_in_decades": 0.6}, {"celsius": 400, "log10_per_second": {"r²SCAN+rVV10": 10.6, "rev-vdW-DF2": 10.1, "RPBE": 10.3}, "spread_in_decades": 0.5}]}]}, "states": {"about": "All of these are r²SCAN+rVV10's, unless a key names another method. An atom's number is its place in the cell, and a bonded neighbour is any atom within about 1.3 times the sum of the covalent radii, which at a saddle can be a mere contact. Energies count from the surface before the step, with any arriving gas far away. An imaginary wavenumber is from DFT's curvature along a direction that the optimiser's model gave, so its size is a lower limit. Atoms' moments are Hirshfeld's. A d band's centre is taken from 10 eV below the Fermi level to 5 eV above. The dipole is the whole cell's, and is positive where its positive end is on top.", "in_order": [{"state": "the surface before the step", "is": "a minimum", "energy_eV": 0.0, "lengths_Å": {"Si65–C70": 1.9, "C70–Co60": 2.95}, "bonded_neighbours_Å": {"Co60": "9 Co at 2.41 to 2.48, Si65 2.56", "Si65": "C74 1.90, C70 1.90, C66 1.90, Co60 2.56, Co55 2.57, Co56 2.57", "C70": "H73 1.09, H72 1.09, H71 1.10, Si65 1.90"}, "bader_charges_e": {"Co60": -0.02, "Si65": 2.06, "C70": -0.72}, "moments_muB": {"cell": 114.93, "Co60": 1.73, "Si65": -0.04, "C70": -0.01}, "work_function_eV": 3.95, "d_band_centres_from_the_fermi_level_eV": {"Co60": -1.8}, "cell's_moment_by_method_muB": {"r²SCAN+rVV10": 114.9, "rev-vdW-DF2": 105.7, "RPBE": 106.9}, "dipole_e_Å": 0.57}, {"state": "the path's start", "is": "a minimum", "energy_eV": 0.01, "lengths_Å": {"Si65–C70": 1.91, "C70–Co60": 2.91}}, {"state": "the saddle", "is": "a saddle", "energy_eV": 0.45, "lengths_Å": {"Si65–C70": 2.26, "C70–Co60": 2.16}, "imaginary_wavenumber_per_cm": 209, "bonded_neighbours_Å": {"Co60": "C70 2.16, Si65 2.26, 9 Co at 2.42 to 2.53", "Si65": "C74 1.89, C66 1.89, C70 2.26, Co60 2.26, Co55 2.31, Co56 2.85", "C70": "H72 1.09, H71 1.10, H73 1.12, Co60 2.16, Si65 2.26"}, "bader_charges_e": {"Co60": -0.08, "Si65": 1.88, "C70": -0.47}, "moments_muB": {"cell": 114.56, "Co60": 1.41, "Si65": -0.07, "C70": 0.01}, "work_function_eV": 3.73, "dipole_e_Å": 0.66}, {"state": "the path's end", "is": "a minimum", "energy_eV": 0.26, "lengths_Å": {"Si65–C70": 3.16, "C70–Co60": 2.18}, "bonded_neighbours_Å": {"Co60": "C70 2.18, Si65 2.41, 9 Co at 2.44 to 2.57", "Si65": "C66 1.89, C74 1.90, Co55 2.18, Co60 2.41, Co56 2.86", "C70": "H71 1.10, H72 1.11, H73 1.12, Co61 2.12, Co60 2.18, Co57 2.21"}, "bader_charges_e": {"Co60": 0.01, "Si65": 1.72, "C70": -0.45}, "moments_muB": {"cell": 114.31, "Co60": 1.51, "Si65": -0.15, "C70": 0.0}, "work_function_eV": 3.67, "dipole_e_Å": 0.69, "other_bonds_since_the_reactants": "Co57–C70 and Co61–C70 formed"}]}, "structures": {"about": "Positions in Å of the reacting groups and the atoms that hold them, with the vacuum along +z. The slab is periodic in its plane, so two bonded atoms may be printed a cell apart. The minima and saddles are r²SCAN+rVV10's.", "the path's start": "Co55 1.24 5.02 12.03; Co56 -0.02 7.11 12.00; Co57 1.22 9.25 11.98; Co60 2.47 7.11 12.05; Co61 3.68 9.25 11.96; Si65 1.46 5.96 14.25; C66 2.24 4.46 15.10; C70 2.43 7.45 14.94; H71 2.60 7.22 16.01; H72 1.84 8.37 14.88; H73 3.40 7.64 14.48; C74 -0.23 6.16 15.08", "the saddle": "Co55 1.21 4.98 12.00; Co56 -0.02 7.10 11.97; Co57 1.21 9.26 11.96; Co60 2.47 7.15 12.16; Co61 3.68 9.24 12.02; Si65 1.71 6.06 13.98; C66 2.75 4.97 15.13; C70 2.80 8.04 14.10; H71 3.23 7.54 14.98; H72 2.00 8.68 14.45; H73 3.67 8.72 13.88; C74 0.33 6.66 15.11", "the path's end": "Co55 1.20 4.95 11.94; Co56 -0.02 7.09 11.98; Co57 1.24 9.23 12.07; Co60 2.47 7.14 12.22; Co61 3.69 9.25 12.01; Si65 1.55 5.73 13.95; C66 2.70 4.92 15.21; C70 2.59 8.70 13.73; H71 2.76 7.91 14.47; H72 1.68 9.23 14.08; H73 3.44 9.42 13.92; C74 0.29 6.58 15.08"}, "run_times": ["search for the lowest product with the learned potential PET-OMat and D3(BJ), 2 runs (86 atoms): 252 to 287 s each on 16 vCPUs (AMD EPYC, Intel Xeon).", "first guesses at the step's saddles with the learned potential PET-OMat and D3(BJ), 2 runs (86 atoms): 163 to 240 s each on 16 vCPUs (AMD EPYC, Intel Xeon).", "relaxations with a learned potential, and not DFT, 2 runs (86 atoms): 21 to 49 s each on one shared H100.", "checks of the proposed structures with the learned potential PET-OMat and D3(BJ), 3 runs (86 atoms): 14 to 44 s each on 8 vCPUs (Intel Xeon).", "r²SCAN+rVV10 relaxation in our DFT code, with the learned potential PET-OMat choosing the steps, 10 runs (64 to 86 atoms): 336 to 987 s each on 16 vCPUs (AMD EPYC, AMD EPYC 9755, Intel Xeon).", "r²SCAN+rVV10 single point in our DFT code, with a search for lower electronic states, 13 runs (64 to 86 atoms): 295 to 861 s each on 16 vCPUs (AMD EPYC, AMD EPYC 9755, Intel Xeon).", "r²SCAN+rVV10 relaxation of a molecule in our DFT code, with the learned potential PET-MAD choosing the steps (22 atoms): 36 s on 8 vCPUs (AMD EPYC).", "r²SCAN+rVV10 single point of a molecule in our DFT code, with a search for lower electronic states (22 atoms): 35 s on 8 vCPUs (AMD EPYC).", "search for the step's paths with the learned potential PET-OMat and D3(BJ) (86 atoms): 1,634 s on 16 vCPUs (AMD EPYC).", "searches for saddles and their ends with a learned potential, and not DFT, 3 runs (86 atoms): 18 to 107 s each on one shared H100.", "turning groups about their bonds, with no energies: 2 s on 4 vCPUs (Intel Xeon).", "r²SCAN+rVV10 search for saddles and their ends in our DFT code, with the learned potential PET-OMat choosing the steps (86 atoms): 5,856 s on 16 vCPUs (AMD EPYC).", "rev-vdW-DF2 single point in our DFT code, with a search for lower electronic states, 2 runs (86 atoms): 170 to 182 s each on 16 vCPUs (AMD EPYC).", "RPBE single point in our DFT code, with a search for lower electronic states, 2 runs (86 atoms): 211 to 772 s each on 16 vCPUs (Intel Xeon).", "rev-vdW-DF2 single points on 2 structures in our DFT code, with a search for lower electronic states (86 atoms): 711 s on 16 vCPUs (Intel Xeon).", "RPBE single points on 2 structures in our DFT code, with a search for lower electronic states (86 atoms): 854 s on 16 vCPUs (Intel Xeon).", "r²SCAN+rVV10 force constants by finite differences in our DFT code, 3 runs (86 atoms): 4,082 to 8,981 s each on 16 vCPUs (AMD EPYC, AMD EPYC 9755, Intel Xeon)."]}